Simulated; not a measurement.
{"formula": "LiCd2InS4", "space_group": "I-42m", "property": "band gap", "method": {"name": "HSE06, without phonons or spin–orbit coupling, but for the values that name the coupling", "program": "dft", "known_error": "In our tests on 150 semiconductors to which it gave 1 to 4 eV, HSE06 missed the measured gap by 0.3 eV on average, and was up to about 1 eV too narrow in ionic ones."}, "structure": {"cell": {"a": 5.801, "c": 11.467}, "sites": [["Li", "2a", 0, 0, 0], ["Cd", "4d", 0, 0.5, 0.25], ["In", "2b", 0, 0, 0.5], ["S", "8i", 0.2481, 0.2481, 0.1191]], "relaxed_in": "r²SCAN", "starting_structure": "a calculated one from the Alexandria database"}, "values": {"band_gap_eV": 2.71, "gap_type": "direct", "valence_top_at": "Γ", "conduction_bottom_at": "Γ", "least_direct_gap_eV": 2.71, "band_gap_with_spin_orbit_eV": 2.69}, "ground_state": {"method": "r²SCAN", "program": "dft", "energy_above_hull_meV_per_atom": 2, "band_gap_eV": 2.15, "magnetic_order": "none"}, "notes_on_the_results": {"notes": ["The gap with spin–orbit coupling is HSE06's, less the 0.02 eV that the coupling takes from the gap in r²SCAN on this structure."]}, "run_times": {"this_property": ["HSE06 single point with band energies (8 atoms, 75 k-points, bands at 1 k-point): 19 s on 16 vCPUs (Intel Xeon).", "r²SCAN+SOC single point with band energies (8 atoms, 75 k-points, with a search for the band edges over many further k-points): 22 s on 16 vCPUs (Intel Xeon).", "Together these used 11 vCPU-minutes.", "Of these, the runs added for a study of the band edges with spin–orbit coupling (methods run: r²SCAN+SOC) used 5.9 vCPU-minutes.", "A calculation may also rest on runs that weren't added for it."]}}